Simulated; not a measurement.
{"formula": "CrOF", "space_group": "Cmcm", "property": "electric field gradients and quadrupole couplings", "method": {"name": "r²SCAN+U+rVV10 (U = 1 eV on Cr)", "program": "dft", "known_error": "In our tests on 74 crystals, none a known magnet or with a U, 83 quadrupole couplings lay typically 10% from the measured ones, but small ones can be far off, and in four salts with nearly degenerate d orbitals Fe's Mössbauer splittings were mostly 1.6 to 3 times too large."}, "notes": ["The gradients are for atoms at rest. Vzz is the tensor's principal value of largest size. A coupling is the size of eQVzz/h, for the isotope's tabulated quadrupole moment Q (Stone, IAEA, INDC(NDS)-0833, 2021).", "The gradients are those of the magnetic state, whose order, uneven filling of the orbitals or slight distortion can give a site a gradient or an asymmetry that the structure's symmetry forbids. Where it makes a site's atoms differ, the largest is given. An NQR line leaves out the hyperfine field of that order, which would split it.", "The remaining notes are on the crystal's structure and ground state.", "In our tests on oxides, the gap in r²SCAN with a U missed measured ones by 0.5 eV on average, and was about as often too wide as too narrow.", "r²SCAN+U+rVV10 can choose the wrong magnetic order, or give one to a crystal that really has none."], "caution": "Some of these results are doubtful; see the notes after them.", "structure": {"cell": {"a": 3.878, "b": 13.027, "c": 2.985}, "sites": [["Cr", "4c", 0, 0.1842, 0.25], ["O", "4c", 0, 0.7143, 0.25], ["F", "4c", 0, 0.9103, 0.25]], "relaxed_in": "r²SCAN+U+rVV10 (U = 1 eV on Cr)", "starting_structure": "a calculated one from the Alexandria database"}, "values": {"sites": {"Cr": {"Vzz_1e21_V_per_m2": 1.32, "asymmetry": 0.12, "isotope": "53Cr", "quadrupole_coupling_size_MHz": 4.79, "highest_NQR_line_MHz": 2.4}, "O": {"Vzz_1e21_V_per_m2": 1.95, "asymmetry": 0.79, "Vzz_axis": "along a (towards a neighbouring Cr)", "isotope": "17O", "quadrupole_coupling_size_MHz": 1.21, "highest_NQR_line_MHz": 0.33}, "F": {"Vzz_1e21_V_per_m2": -7.14, "asymmetry": 0.91}}}, "ground_state": {"method": "r²SCAN+U+rVV10", "program": "dft", "energy_above_hull_meV_per_atom": 72, "magnetic_order": "ferromagnetic", "kind_of_order_is_decided_in_this_method": false}, "notes_on_the_results": {"notes": ["By Löwdin's projections, O's p orbital along the axis of Vzz holds 1.65 electrons, and the two across it 1.70 each on average. These counts move charge from anions to cations, so they compare only between sites with like neighbours, and to about 0.03 electron. In our tests an imbalance of under 0.2 electron followed the gradient poorly.", "Where the asymmetry is near 1, Vzz's sign and axis say little.", "The remaining notes are on the crystal's structure and ground state.", "Another structure of this formula, one from the Materials Project in space group Pmmn, lies 29 meV per atom below the crystal.", "The magnetic order is undecided, since the lowest states are too close to rank with confidence."]}, "run_times": {"this_property": ["r²SCAN+U+rVV10 single point with electric field gradients (6 atoms, 576 k-points, spin-polarised): 37 s on 4 vCPUs (AMD EPYC).", "r²SCAN+U+rVV10 single point (6 atoms, 576 k-points, spin-polarised): 38 s on 4 vCPUs (AMD EPYC).", "Together these used 5.0 vCPU-minutes."]}}